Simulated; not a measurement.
{"formula": "Sc6SnAs2Te3", "space_group": "C2/m", "property": "relaxed structure and formation energy", "method": {"name": "r²SCAN", "program": "dft", "known_error": "On compounds other than oxides and halides in our tests, it missed measured formation enthalpies by 0.06 eV per atom and volumes by 1.6% on average. Its competing phases and elements may have used any of our builds. Put on one zero, their energies agreed within 0.13 meV per atom in nine of ten, but about one magnetic run in fifty ended in another state."}, "notes": ["A learned potential took the relaxation's first steps, and DFT finished it. No distortion of lower symmetry was looked for, except any that an order of spins or orbitals brings, so the crystal may be unstable against one.", "The values with spin–orbit coupling rest on a further run, with no atom moved. All the others leave it out.", "The hull is built from a list of measured and predicted phases of these elements, in the same method. Most of those were relaxed by a learned potential and then loosely by DFT, which in a few left the potential's cell as it was.", "In our tests the cohesive energies of 22 transition metals missed by 0.4 eV per atom on average, and a compound carries its elements' errors in proportion.", "The states at the Fermi level are averaged over about 0.1 eV.", "A label such as Sc1 counts that element's sites, in the structure's order.", "Our list of phases has no other structure of this formula, so none was compared."], "structure": {"cell": {"a": 17.795, "b": 4.038, "c": 8.212, "beta": 103.94}, "sites": [["Sc", "4i", 0.1659, 0, 0.1108], ["Sc", "4i", 0.1757, 0, 0.5666], ["Sc", "4i", 0.4904, 0, 0.752], ["Sn", "2a", 0, 0, 0], ["As", "4i", 0.332, 0, 0.6626], ["Te", "2c", 0, 0, 0.5], ["Te", "4i", 0.335, 0, 0.1666]], "relaxed_in": "r²SCAN", "before_relaxation": {"source": "a calculated one from the Alexandria database", "space_group": "C2/m", "cell": {"a": 17.815, "b": 4.039, "c": 8.226, "beta": 103.96}, "sites": [["Sc", "4i", 0.1668, 0, 0.1115], ["Sc", "4i", 0.1759, 0, 0.5667], ["Sc", "4i", 0.49, 0, 0.7505], ["Sn", "2a", 0, 0, 0], ["As", "4i", 0.3321, 0, 0.6626], ["Te", "2c", 0, 0, 0.5], ["Te", "4i", 0.3358, 0, 0.1665]]}}, "values": {"formation_energy_eV_per_atom": -1.336, "energy_above_hull_meV_per_atom": 45, "cohesive_energy_eV_per_atom": 4.67, "band_gap_eV": 0.0, "states_at_fermi_level_per_eV_per_atom": 0.44, "unenhanced_sommerfeld_coefficient_mJ_per_K2_per_mol_of_atoms": 1.03, "density_g_per_cm3": 5.34, "volume_Å3_per_atom": 23.86, "magnetic_order": "none", "formation_energy_with_spin_orbit_eV_per_atom": -1.332, "band_gap_with_spin_orbit_eV": 0.0, "states_at_fermi_level_with_spin_orbit_per_eV_per_atom": 0.44, "dimensions_of_bonding": 3, "is_polar": false, "nearest_neighbours_Å": {"Sc–As": 2.7, "Sc–Sn": 2.84, "Sc–Te": 2.93}, "neighbours": {"Sc1": "2 As at 2.74 Å, 1 Sn at 2.87 Å and 3 Te (1 at 2.93 and 2 at 3.04 Å)", "Sc2": "3 As (1 at 2.70 and 2 at 2.74 Å), 3 Te (2 at 3.02 and 1 at 3.04 Å) and 3 Sc (2 at 3.69 and 1 at 3.70 Å) [ScAs₃Te₃ octahedron, angles 84 to 95°]", "Sc3": "1 As at 2.74 Å, 2 Sn at 2.84 Å and 3 Te (2 at 2.93 and 1 at 3.02 Å) [ScAsTe₃, with angles of 86, 87, 92 and 177°]", "Sn": "6 Sc (4 at 2.84 and 2 at 2.87 Å) [octahedron, angles 84 to 96°]", "As": "6 Sc (1 at 2.70 and 5 at 2.74 Å)", "Te1": "6 Sc (4 at 2.93 and 2 at 3.04 Å)", "Te2": "6 Sc (1 at 2.93, 3 at 3.02 and 2 at 3.04 Å)"}, "lowest_mixture_of_other_formulas": [{"formula": "Sc2AsTe", "space_group": "P6_3/mmc", "share_of_atoms": 0.667, "formation_energy_eV_per_atom": -1.547, "structure_is_by_analogy": true}, {"formula": "Sc6Sn5", "space_group": "Ibam", "share_of_atoms": 0.183, "formation_energy_eV_per_atom": -0.729, "structure_is_from": "the Materials Project"}, {"formula": "Sc5Te6", "space_group": "P-3m1", "share_of_atoms": 0.092, "formation_energy_eV_per_atom": -1.433, "structure_is_by_analogy": true}, {"formula": "Sc3Te4", "space_group": "Pbam", "share_of_atoms": 0.058, "formation_energy_eV_per_atom": -1.451, "structure_is_by_analogy": true}], "energy_above_that_mixture_meV_per_atom": 45}, "notes_on_the_results": {"notes": ["Through its 2 As and 3 Te, Sc1 shares edges with 8 Sc, and corners with 9 Sc (Sc–As/Te–Sc 88 to 178°). Through its 3 As and 3 Te, Sc2 shares edges with 12 Sc, and corners with 6 Sc (Sc–As/Te–Sc 176 to 180°). Through its 1 As and 3 Te, Sc3 shares edges with 5 Sc, and corners with 10 Sc (Sc–As/Te–Sc 87 to 180°). That count leaves out Sn.", "The formation energy is relative to hcp Sc (ferromagnetic in r²SCAN, unlike the real metal; the moments lower that metal by about 40 meV per Sc atom), grey Sn, black As (not its usual form) and trigonal Te.", "No lower state came from starting with parallel spins."]}, "run_times": {"relaxation_and_ground_state": ["The learned potential PET-MAD, first guess at the structure, which DFT may not use (12 atoms): 11 s on 4 vCPUs (AMD EPYC).", "r²SCAN single point, 2 runs (12 atoms): 14 s (36 k-points, spin-polarised) and 17 s (135 k-points, light settings) on 4 vCPUs (AMD EPYC).", "r²SCAN single point, 3 runs (12 atoms): from 11 s to 28 s (both of those: 135 k-points, spin-polarised, light settings) on 16 vCPUs, summing to 51 s.", "r²SCAN relaxation (12 atoms, 135 k-points, 4 steps): 17 s on 16 vCPUs (Intel Xeon).", "r²SCAN single point with band energies (12 atoms, 160 k-points, bands at 225 k-points): 15 s on 16 vCPUs (AMD EPYC).", "r²SCAN single point with density of states (12 atoms, 80 k-points, 640-point k-mesh for the density of states): 17 s on 16 vCPUs (Intel Xeon).", "r²SCAN+SOC single point with density of states (12 atoms, 80 k-points, 640-point k-mesh for the density of states): 57 s on 16 vCPUs (Intel Xeon).", "Together these used 45 vCPU-minutes."]}}